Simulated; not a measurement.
{"formula": "Li8La7Ge10", "space_group": "Cmmm", "property": "relaxed structure and formation energy", "method": {"name": "r²SCAN", "program": "dft", "known_error": "On alloys and other crystals with few anions or none in our tests, it missed measured formation enthalpies by 0.05 eV per atom and volumes by 1.5% on average. Its competing phases and elements may have used any of our builds. Put on one zero, their energies agreed within 0.13 meV per atom in nine of ten, but about one magnetic run in fifty ended in another state."}, "notes": ["A learned potential took the relaxation's first steps, and DFT finished it. No distortion of lower symmetry was looked for, except any that an order of spins or orbitals brings, so the crystal may be unstable against one.", "The hull is built from a list of measured and predicted phases of these elements, in the same method. Most of those were relaxed by a learned potential and then loosely by DFT, which in a few left the potential's cell as it was.", "The states at the Fermi level are averaged over about 0.1 eV.", "A label such as Li1 counts that element's sites, in the structure's order.", "The formation energy is relative to bcc Li, double hcp La and diamond Ge.", "Our list of phases has no other structure of this formula, so none was compared."], "values": {"formation_energy_eV_per_atom": -0.793, "energy_above_hull_meV_per_atom": 0, "cohesive_energy_eV_per_atom": 3.95, "band_gap_eV": 0.0, "states_at_fermi_level_per_eV_per_atom": 0.18, "unenhanced_sommerfeld_coefficient_mJ_per_K2_per_mol_of_atoms": 0.42, "density_g_per_cm3": 5.38, "volume_Å3_per_atom": 21.67, "magnetic_order": "none", "dimensions_of_bonding": 3, "is_polar": false, "nearest_neighbours_Å": {"Ge–Ge": 2.51, "Li–Li": 2.63, "Li–Ge": 2.64, "La–Ge": 3.19, "Li–La": 3.19}, "neighbours": {"Li1": "1 Li at 2.63 Å, 4 Ge (1 at 2.64, 2 at 2.68 and 1 at 2.77 Å) and 3 La (1 at 3.19 and 2 at 3.20 Å)", "Li2": "1 Li at 2.67 Å, 4 Ge (3 at 2.71 and 1 at 2.81 Å) and 5 La (3 at 3.19 and 2 at 3.66 Å) [2 more Li at 3.37 Å]", "La1": "6 Ge (4 at 3.19 and 2 at 3.21 Å), 8 Li at 3.66 Å and 4 La at 4.03 Å", "La2": "6 Li at 3.19 Å, 6 Ge (2 at 3.26 and 4 at 3.27 Å) and 3 La (1 at 3.98 and 2 at 4.03 Å) [2 more Ge at 3.71 Å]", "La3": "8 Ge (2 at 3.19, 4 at 3.23 and 2 at 3.68 Å) and 6 Li (2 at 3.19 and 4 at 3.20 Å)", "La4": "9 Ge (5 at 3.20 and 4 at 3.37 Å), 4 Li at 3.71 Å and 5 La (2 at 4.04 and 3 at 4.07 Å)", "Ge1": "1 Ge at 2.53 Å, 2 Li at 2.71 Å and 6 La (2 at 3.19 and 4 at 3.27 Å)", "Ge2": "6 Li (4 at 2.71 and 2 at 2.77 Å) and 3 La (2 at 3.19 and 1 at 3.21 Å) [2 more La at 3.71 Å]", "Ge3": "6 Li (4 at 2.68 and 2 at 2.81 Å) and 5 La (1 at 3.20, 2 at 3.26 and 2 at 3.68 Å)", "Ge4": "2 Ge at 2.51 Å, 1 Li at 2.64 Å and 6 La (2 at 3.20, 2 at 3.23 and 2 at 3.37 Å)"}, "lowest_mixture_of_other_formulas": [{"formula": "Li12La11Ge16", "space_group": "Immm", "share_of_atoms": 0.78, "formation_energy_eV_per_atom": -0.801}, {"formula": "Li4La3Ge4", "space_group": "Immm", "share_of_atoms": 0.22, "formation_energy_eV_per_atom": -0.761}], "energy_above_that_mixture_meV_per_atom": -1}, "measured": ["Measured at 200 K: a = 6.975 Å, b = 34.029 Å and c = 4.517 Å (Guo et al., Inorganic Chemistry, 2012; COD 4329497). The relaxed volume is 1.0% larger. In the measured cell, the relaxed fractional coordinates put every atom within 0.04 Å of its measured place.", "Measured: volume 21.44 Å³/atom (200 K, diffraction)."], "structure": {"cell": {"a": 7.013, "b": 34.089, "c": 4.531}, "sites": [["Li", "8p", 0.1876, 0.3562, 0], ["Li", "8q", 0.1901, 0.0748, 0.5], ["La", "2a", 0, 0, 0], ["La", "4i", 0, 0.4416, 0], ["La", "4j", 0, 0.1599, 0.5], ["La", "4j", 0, 0.2793, 0.5], ["Ge", "4h", 0.3197, 0, 0.5], ["Ge", "4i", 0, 0.0941, 0], ["Ge", "4j", 0, 0.3731, 0.5], ["Ge", "8p", 0.1791, 0.2163, 0]], "relaxed_in": "r²SCAN", "before_relaxation": {"source": "a measured one from the Crystallography Open Database", "space_group": "Cmmm", "cell": {"a": 6.975, "b": 34.029, "c": 4.517}, "sites": [["Li", "8p", 0.1878, 0.356, 0], ["Li", "8q", 0.1879, 0.0739, 0.5], ["La", "2a", 0, 0, 0], ["La", "4i", 0, 0.4417, 0], ["La", "4j", 0, 0.1601, 0.5], ["La", "4j", 0, 0.279, 0.5], ["Ge", "4h", 0.3185, 0, 0.5], ["Ge", "4i", 0, 0.0939, 0], ["Ge", "4j", 0, 0.3729, 0.5], ["Ge", "8p", 0.1799, 0.2162, 0]]}}, "notes_on_the_results": {"notes": ["The relaxed crystal is itself among the listed phases, and the Materials Project or the COD lists a sample in its space group.", "No moments survive from a start with parallel spins."]}, "run_times": {"relaxation_and_ground_state": ["The learned potential PET-MAD, first guess at the structure, which DFT may not use (25 atoms): 14 s on 4 vCPUs (AMD EPYC).", "r²SCAN single point, 2 runs (25 atoms): 39 s (25 k-points, spin-polarised) and 39 s (56 k-points, light settings) on 4 vCPUs.", "r²SCAN single point, 2 runs (25 atoms): 20 s (160 k-points) and 22 s (56 k-points, spin-polarised, light settings) on 16 vCPUs (AMD EPYC).", "r²SCAN relaxation (25 atoms, 80 k-points, 5 steps): 27 s on 16 vCPUs (AMD EPYC).", "r²SCAN single point with band energies (25 atoms, 84 k-points, bands at 99 k-points): 38 s on 16 vCPUs (AMD EPYC).", "Together these used 35 vCPU-minutes."]}}